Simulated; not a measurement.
{"formula": "Co6Ni8Pt", "space_group": "R-3", "property": "orbital make-up of the electronic states", "method": {"name": "r²SCAN, with Löwdin's projections of the states", "program": "our DFT code", "known_error": "In our tests on 61 crystals, our DFT code and VASP agreed within 0.05 eV on a centre and 1 point on a share nine times in ten, but another choice of orbitals often changes a share by 10 to 60% of itself, and typically moves a centre by 0.1 eV, or by 0.3 for an early metal's d and 0.7 for a metal's p."}, "notes": ["Our DFT code projects the states on free atoms' orbitals, made orthogonal by Löwdin's method, and our own script averages over energy, so counts and shares are approximate.", "A shell's centre is the mean energy of the middle 80% of its filled states, over all its element's atoms, and its marks are the means around their 10% and 90% points. Its count includes its share of the bonds, so a formally empty shell has one too.", "Energies are from the Fermi level, and states are counted down to −12 eV. A shell may have gaps between its marks, so its centre is a mean and needn't be a level. Weight in a distant band can pull a mark far out, and the centre too.", "Densities of states are of both spins, and are converged to about 5%, except beside narrow peaks and in dips. Those at the Fermi level are averaged over about 0.1 eV, so beside a steep edge they take in its tail.", "The rest of the states lies in shells that aren't named, such as most elements' outer s, or in no orbital, as between the atoms. Most metals' empty p shells aren't projected on, so their neighbours' counts and shares take in part of that weight.", "These states are calculated without spin–orbit coupling, which would split Pt 5d.", "The remaining notes are on the crystal's structure and ground state.", "r²SCAN puts the magnetic metals Cr, Fe and Co too low in energy beside many of their compounds, so one that has been made can seem unstable, most of all where that element is among its competing phases.", "r²SCAN can give a metal moments that are too large, or that the real one lacks, and can choose the wrong order."], "values": {"filled_shells": {"Co 3d": {"electrons_per_atom": 7.7, "centre_eV": -2.92, "lower_mark_eV": -5.1, "upper_mark_eV": -0.9}, "Ni 3d": {"electrons_per_atom": 8.8, "centre_eV": -2.38, "lower_mark_eV": -4.4, "upper_mark_eV": -0.9}, "Pt 5d": {"electrons_per_atom": 9.0, "centre_eV": -4.46, "lower_mark_eV": -6.2, "upper_mark_eV": -1.3}}, "states_at_the_fermi_level_per_eV_per_atom": 1.02, "mean_states_per_eV_per_atom_in_ranges_from_the_fermi_level": {"−1.5 to 0 eV": 1.41, "−0.3 to 0 eV": 0.98, "0 to 0.3 eV": 1.07, "0 to 1.5 eV": 0.91}, "shares_at_the_fermi_level_percent": {"Ni 3d": 48, "Co 3d": 40, "Pt 5d": 3, "the rest": 10}, "states_at_the_fermi_level_per_eV_per_atom_of_its_element": {"Co 3d": 1.01, "Ni 3d": 0.91, "Pt 5d": 0.43}}, "structure": {"cell": {"a": 4.307, "c": 30.786}, "sites": [["Co", "18f", 0.0001, 0.3385, 0.0688], ["Ni", "6c", 0, 0, 0.3333], ["Ni", "18f", 0.0001, 0.6672, 0.1337], ["Pt", "3a", 0, 0, 0]], "relaxed_in": "r²SCAN", "starting_structure": "a calculated one from the Alexandria database"}, "ground_state": {"method": "r²SCAN", "program": "our DFT code", "energy_above_hull_meV_per_atom": 46, "magnetic_order": "ferromagnetic"}, "notes_on_the_results": {"notes": ["Within 1.5 eV of the Fermi level the density of states, per eV and atom and averaged over about 0.1 eV, is highest (2.77) at −1.35 eV. Within 1.5 eV of the Fermi level it is lowest (0.35) at the upper end of that range."]}, "run_times": {"this_property": ["Our DFT code, r²SCAN single point with density of states (15 atoms, 10×10×10 k-mesh, 18×18×18 k-mesh for the density of states, spin-polarised): 7.9 min on 16 vCPUs (Intel Xeon)."]}}